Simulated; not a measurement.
{"film": "amorphous In–Ga–Zn oxide (In:Ga:Zn = 2:3:1)", "defect": "two H in an oxygen vacancy", "method": "Plane-wave PAW DFT in VASP 6.6.1, with the potentials In_d, Ga_d_GW, Zn, O and H, at 450 eV, in a periodic amorphous cell of about 72 metal atoms, made self-consistent at the one k-point (¼, ¼, ¼). Each run begins with a rough one in PBEsol, which in a charged cell gives a BRMIX warning, as it starts from neutral atoms. Every run is a single point at a structure that r²SCAN relaxed in our DFT code, in a cell that a learned potential had quenched. A defect's structure is a minimum from a search about one site. It needn't be the lowest there, nor its charge the stable one. The cell has one defect for about 100 O, and a uniform background cancels any charge. Its O are matched to the perfect film's by the least movement, which also names any vacant site, and a distance from the defect is from the nearest of that site and its H. r²SCAN and LAK are meta-GGAs, and HSE06 is a screened hybrid. A quadrupole coupling, as NMR sees it, is C_Q = eQV_zz/h, where V_zz is the largest principal value in size of the electric field gradient at the nucleus, with the atoms at rest and no spin. η is that tensor's asymmetry, from 0 to 1, and near 1 the sign of C_Q means little. Q is 2.85783 for ²H, −25.58 for ¹⁷O, 772 for ¹¹⁵In, 107 for ⁷¹Ga and 122 for ⁶⁷Zn, in mb (Pyykkö, Mol. Phys. 116, 1328, 2018), the last good to 8%. The cores are frozen, so their polarisation is left out. The atoms described are any H, any hydroxyl's O, the nearest metal to any H on metal and, where electrons are trapped, the nearby metal or pair of metals whose spheres gain most s electrons in r²SCAN. Beside an H, those must also match the metals that hold the electrons in our DFT code. If that leaves no O or no metal, the most changed one is added, which is that within 4 Å whose 1s level the defect moves most, up or down. In, Ga and Zn count as bonded to O within 2.65, 2.35 and 2.5 Å, and to H within 2.45, 2.2 and 2.25, and H to O within 1.3.", "film's_making": "The film is modelled by 8 cubic, periodic and stoichiometric cells of 174 atoms, with no surface and no hydrogen of their own. A learned potential cooled each from a melt, at 10 K/ps from 1,900 to 700 K, at no pressure. r²SCAN relaxed the cells to zero pressure, though a cube keeps a shear stress of about 1 GPa, and aged them: it put a vacancy (neutral, and +2) or a proton at each O, or a hydride beside each metal atom, relaxed, undid that and relaxed again, and kept any form that was over 0.04 eV lower with no O–O or metal–metal bond. A wider search can still find lower ones. A sputtered or ALD film isn't made so, and its structure may differ.", "known_errors": "Against PySCF's r²SCAN with all electrons in 11 small molecules, the gradients at In, Ga and Zn were on average 10 to 12% too small with the usual potentials, and 2 to 4% with semicore ones, which free the next s and p shells. With either they were about 4% too small at O, and 3% too large at H. In four cells of amorphous InGaZnO₄, semicore potentials raised In's by 10%, Ga's by 9% and Zn's by 4%. No value here is corrected for that. In five defects' cells with the usual potentials, a cutoff of 600 eV or four k-points moved an element's in r²SCAN by under 1% on average. No larger cell was tried, and no second code has repeated a film.", "lab_check": "Against seven measured couplings of Zn, Ga and O in crystalline oxides and hydroxides, r²SCAN's median miss was 20%, which misses our bar of 15%, LAK's 20% and HSE06's 18%. r²SCAN's were 20 to 26% too small at three Ga, 43% at the one Zn, and up to 17% too large at three O. With semicore potentials, which we tried afterwards, its median miss was 18%. We found none at In or H, or in a film.", "series": "Quadrupole couplings: pairs of H in oxygen vacancies in amorphous In–Ga–Zn oxide (In:Ga:Zn = 2:3:1)", "cell": {"name": "cell 6, site 72", "atoms_with_no_defect": "In24 Ga36 Zn12 O102", "side_Å": 13.13, "film's_density_g/cm³": 5.81}, "charge": "+2", "hydrogen_is": "one H on metal and a hydroxyl", "metals_about_the_vacant_site_in_the_perfect_film": "InGa2", "atoms_within_4_Å_of_the_defect_or_described_below,_by_their_numbers_in_this_cell,_xyz_in_Å": "the vacant site: 0.30 -0.13 -0.12; H 173: 0.00 0.00 0.00; H 174: 1.40 -2.53 -2.72; O 111: 1.15 -3.07 -3.51; Ga 54: -0.93 -1.02 0.79; O 151: 2.41 -1.63 -1.64; In 16: 2.28 -1.05 0.42; Ga 32: 2.94 -0.67 -3.19; O 85: 0.64 -1.76 1.71; Ga 56: 1.06 -2.12 -5.13; Ga 46: -0.17 0.90 -2.35; O 116: -0.68 2.20 -1.18; In 12: 2.55 -4.69 -3.67; O 83: 4.02 -2.45 -3.46; O 78: 1.59 0.61 -2.52; Ga 26: 4.00 -2.66 -1.48; O 114: -1.95 -2.16 -0.21; O 153: 2.32 -0.76 -4.92; O 142: -2.21 -0.47 2.00; O 149: -1.60 -0.22 -2.65; O 89: 3.60 -4.53 -1.75; Ga 47: -2.77 -0.95 -1.40; O 143: -3.17 0.67 -0.57; O 140: 3.53 0.64 0.11; O 98: 0.77 -5.66 -4.36; O 124: -0.19 -0.89 -5.50; O 147: 0.53 0.92 3.47; O 166: 1.85 3.11 -0.73; O 159: 2.72 -0.40 2.60; O 125: 1.01 -3.58 -6.26; Ga 42: 1.00 -0.93 3.54; O 137: 3.58 -2.66 0.40; In 17: -1.57 0.79 3.54; In 19: -2.74 2.67 -1.10", "nuclei": [{"nucleus": "²H of atom 173", "is": "an H on metal", "neighbours_(and_how_many_O_each_metal_has)": "Ga at 1.59 Å (3 O); nearest O at 2.53 and 2.59 Å", "C_Q_MHz": {"r²SCAN": 0.065, "LAK": 0.068, "HSE06": 0.066}, "η": {"r²SCAN": 0.17, "LAK": 0.18, "HSE06": 0.18}}, {"nucleus": "²H of atom 174", "is": "a hydroxyl's H", "neighbours_(and_how_many_O_each_metal_has)": "nearest O at 0.990 and 1.73 Å; its O has Ga at 1.89 Å (4 O), In at 2.14 Å (4 O)", "C_Q_MHz": {"r²SCAN": 0.216, "LAK": 0.214, "HSE06": 0.217}, "η": {"r²SCAN": 0.08, "LAK": 0.08, "HSE06": 0.08}}, {"nucleus": "¹⁷O of atom 111", "is": "a hydroxyl's O", "neighbours_(and_how_many_O_each_metal_has)": "Ga at 1.89 Å (4 O), In at 2.14 Å (4 O); H at 0.990 Å", "from_the_defect_Å": 0.99, "in_the_perfect_film": "Ga at 1.84 Å (4 O), Ga at 2.00 Å (5 O), In at 2.08 Å (5 O)", "moved_from_there_Å": 0.54, "in_the_perfect_film_in_r²SCAN": {"C_Q_MHz": 3.85, "η": 0.9}, "C_Q_MHz": {"r²SCAN": 5.95, "LAK": 5.81, "HSE06": 6.03}, "η": {"r²SCAN": 0.66, "LAK": 0.74, "HSE06": 0.65}}, {"nucleus": "⁷¹Ga of atom 54", "is": "the nearest metal to an H on metal", "neighbours": "O at 1.83, 1.85 and 1.96 Å; H at 1.59 Å; nearest metal Ga at 2.86 Å", "from_the_defect_Å": 1.59, "in_the_perfect_film": "O at 1.84, 1.84, 1.84 and 1.92 Å; nearest metal Ga at 2.93 Å", "moved_from_there_Å": 0.11, "in_the_perfect_film_in_r²SCAN": {"C_Q_MHz": 22.0, "η": 0.6}, "C_Q_MHz": {"r²SCAN": -23.8, "LAK": -23.6, "HSE06": -24.6}, "η": {"r²SCAN": 0.96, "LAK": 0.97, "HSE06": 0.98}}], "other_atoms_within_4_Å": {"columns": "the atom (and its neighbours), its distance from the defect in Å, C_Q in MHz in the perfect film in r²SCAN, the same here in r²SCAN, LAK and HSE06, and η here in r²SCAN", "rows": ["O 151 (InGa2) 1.73 4.45 -3.40 -3.29 -3.50 0.47", "In 16 (5 O, was 6 O) 2.24 119 146 144 155 0.17", "Ga 32 (5 O) 2.47 -36.7 -15.8 -16.0 -16.3 0.49", "O 85 (InGa2Zn) 2.47 2.61 1.37 1.41 1.37 0.09", "Ga 56 (4 O) 2.47 27.7 24.6 24.4 25.3 0.43", "Ga 46 (4 O) 2.50 -8.6 26.7 27.2 27.8 0.63", "O 116 (InGa2) 2.59 4.30 4.23 3.89 4.41 0.89", "In 12 (4 O, was 5 O) 2.62 -412 440 431 465 0.73", "O 83 (Ga3, was InGa3) 2.73 -3.22 -3.37 -3.25 -3.49 0.58", "O 78 (InGa2, was In2Ga2) 2.82 -3.53 5.23 4.99 5.35 0.94", "Ga 26 (5 O) 2.88 -7.0 8.6 8.7 8.9 0.82", "O 114 (InGa2) 2.92 6.07 5.91 5.57 6.09 0.34", "O 153 (InGa2) 2.97 3.20 4.35 4.11 4.47 0.27", "O 142 (InGa2) 3.02 6.27 5.96 5.63 6.16 0.53", "O 149 (Ga3) 3.10 5.88 5.44 5.14 5.56 0.52", "O 89 (InGaZn2) 3.13 1.69 2.09 -2.09 2.20 0.98", "Ga 47 (4 O) 3.24 8.7 7.1 7.2 7.4 0.12", "O 143 (InGa2) 3.29 4.96 4.93 4.63 5.11 0.57", "O 140 (In2Ga) 3.32 -3.57 3.46 3.31 3.55 0.93", "O 98 (InGaZn) 3.58 5.95 5.94 5.49 6.15 0.32", "O 124 (In2Ga) 3.60 5.09 4.60 4.21 4.82 0.74", "O 147 (InGa2) 3.63 3.76 4.40 4.10 4.56 0.14", "O 166 (InGa2) 3.65 4.58 3.99 3.62 4.21 0.52", "O 159 (In2Ga2) 3.65 2.97 2.52 2.40 2.64 0.91", "O 125 (Ga3) 3.72 6.30 6.27 5.89 6.47 0.01", "Ga 42 (5 O) 3.79 12.6 17.6 17.6 18.1 0.32", "O 137 (In2Ga) 3.81 3.24 3.16 2.95 3.33 0.48", "In 17 (5 O, was 6 O) 3.95 62 -119 -120 -127 0.76", "In 19 (5 O) 3.98 201 213 209 223 0.51"]}, "run_times": ["r²SCAN ground state, with core levels and field gradients, in VASP, 2 runs (174 to 175 atoms): 623 to 742 s each on 16 vCPUs (AMD EPYC, Intel Xeon).", "LAK ground state, with core levels and field gradients, in VASP (175 atoms): 825 s on 16 vCPUs (AMD EPYC).", "HSE06 ground state, with core levels and field gradients, in VASP (175 atoms): 3,381 s on 16 vCPUs (AMD EPYC)."]}